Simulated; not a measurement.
{"formula": "K2PbCdI6", "space_group": "R3", "property": "electric field gradients and quadrupole couplings", "method": {"name": "r²SCAN+rVV10", "program": "dft", "known_error": "In our tests on 74 crystals, 83 quadrupole couplings of various elements lay typically 10% from the measured ones, and within 25% four times in five, though small ones can be far off."}, "notes": ["The gradients are for atoms at rest. Vzz is the tensor's principal value of largest size. A coupling is the size of eQVzz/h, for the isotope's tabulated quadrupole moment Q (Stone, IAEA, INDC(NDS)-0833, 2021). A site's number counts its element's sites in the structure's order.", "Spin–orbit coupling is left out, which can move the gradients at and beside Pb and I. In our tests it moved some heavy elements' by next to nothing, and Bi's in Bi₂Se₃ by over half.", "We haven't compared a gradient at Pb with measurement, so the known error doesn't cover it.", "The remaining notes are on the crystal's structure and ground state.", "Without spin–orbit coupling, the gap in r²SCAN+rVV10 of a halide of Tl or Pb is typically about 10% too narrow.", "With spin–orbit coupling a gap in r²SCAN+rVV10 is usually too narrow, so it needn't be nearer the real one than the gap without."], "values": {"sites": {"K1": {"Vzz_1e21_V_per_m2": 0.93, "asymmetry": 0.0, "isotope": "39K", "quadrupole_coupling_size_MHz": 1.35, "highest_NQR_line_MHz": 0.675}, "K2": {"Vzz_1e21_V_per_m2": 0.73, "asymmetry": 0.0, "isotope": "39K", "quadrupole_coupling_size_MHz": 1.06, "highest_NQR_line_MHz": 0.532}, "Pb": {"Vzz_1e21_V_per_m2": 1.98, "asymmetry": 0.0}, "Cd": {"Vzz_1e21_V_per_m2": 0.57, "asymmetry": 0.0}, "I1": {"Vzz_1e21_V_per_m2": 33.7, "asymmetry": 0.21, "Vzz_axis": "towards a neighbouring Cd", "isotope": "127I", "quadrupole_coupling_size_MHz": 561, "highest_NQR_line_MHz": 167}, "I2": {"Vzz_1e21_V_per_m2": 32.7, "asymmetry": 0.2, "Vzz_axis": "at 16° to its shortest bond (to Cd)", "isotope": "127I", "quadrupole_coupling_size_MHz": 544, "highest_NQR_line_MHz": 162}}}, "structure": {"cell": {"a": 8.389, "c": 20.794}, "sites": [["K", "3a", 0, 0, 0], ["K", "3a", 0, 0, 0.4968], ["Pb", "3a", 0, 0, 0.213], ["Cd", "3a", 0, 0, 0.7122], ["I", "9b", 0.0081, 0.403, 0.4544], ["I", "9b", 0.0746, 0.7204, 0.2916]], "relaxed_in": "r²SCAN+rVV10", "starting_structure": "a calculated one from the Alexandria database"}, "ground_state": {"method": "r²SCAN+rVV10", "program": "dft", "energy_above_hull_meV_per_atom": 49, "magnetic_order": "none"}, "notes_on_the_results": {"notes": ["By Löwdin's projections, I1's p orbital along the axis of Vzz holds 1.71 electrons, and the two across it 1.92 each on average; I2's p orbital along the axis of Vzz holds 1.69 electrons, and the two across it 1.92 each on average. These counts move charge from anions to cations, so they compare only between sites with like neighbours, and to about 0.03 electron. In our tests such counts followed large changes of a gradient, but not always those of about 10%."]}, "run_times": {"this_property": ["r²SCAN+rVV10 single point with electric field gradients (10 atoms, 98 k-points): 63 s on 4 vCPUs (Intel Xeon).", "r²SCAN+rVV10 single point (10 atoms, 98 k-points): 60 s on 4 vCPUs (Intel Xeon).", "Together these used 8.2 vCPU-minutes."]}}